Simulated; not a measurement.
{"formula": "MgSn(BO3)2", "space_group": "R-3", "property": "Bader charges", "method": {"name": "r²SCAN, with Bader's analysis of the density", "program": "our DFT code", "known_error": "In our tests on over 100 crystals, our DFT code's and VASP's mean charges of an element differed by 0.01 e in the median, and by about 0.3 e at most, in perchlorates, where our DFT code's match a calculation with all the electrons."}, "notes": ["A Bader charge is not an oxidation state: in a salt it's usually smaller, and in an alloy it also counts how the atoms share the space.", "Our own script averages the atoms' charges, and gives any maximum of the density on a bond between two like atoms of a non-metal or metalloid to those atoms.", "The values leave out spin–orbit coupling.", "The remaining notes are on the crystal's structure and ground state.", "The gap in r²SCAN is typically 20 to 30% too narrow, by our tests."], "structure": {"cell": {"a": 4.715, "c": 14.935}, "sites": [["Mg", "3a", 0, 0, 0], ["Sn", "3b", 0, 0, 0.5], ["B", "6c", 0, 0, 0.248], ["O", "18f", 0.0023, 0.2931, 0.2485]], "relaxed_in": "r²SCAN", "starting_structure": "a calculated one from the Materials Project"}, "values": {"mean_charges_e": {"Mg": 1.78, "Sn": 2.65, "B": 2.42, "O": -1.55}, "mean_basin_volumes_Å3": {"Mg": 4.8, "Sn": 9.7, "B": 1.5, "O": 13.1}}, "ground_state": {"method": "r²SCAN", "program": "our DFT code", "energy_above_hull_meV_per_atom": 0, "magnetic_order": "none"}, "run_times": {"this_property": ["Our DFT code, r²SCAN single point with Bader charges (10 atoms, 448 k-points): 6 s on 4 vCPUs (AMD EPYC)."]}}